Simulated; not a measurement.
{"subject": "Segregation of Ag in place of Ir to the Σ3 (111)[1-10] symmetric tilt boundary of IrAl (CsCl type)", "series": ["Guests in place of Ir at the Σ3 (111)[1-10] symmetric tilt boundary of IrAl (CsCl type), in which the guest changes", "Ag in place of Ir at the grain boundaries of IrAl (CsCl type), in which the boundary changes"], "method": "Plane-wave PAW r²SCAN, at a cutoff of 570 eV, with no spin–orbit coupling, zero-point energy or entropy. The periodic cell has 128 sites and one guest for every 0.62 nm² of the boundary, 8.5 Å from its images. Its size is fixed, and its second boundary, whose atoms are held, is 14.5 Å away. The learned potential PET-MAD proposed forms at the boundary from 24 starts. r²SCAN relaxed 2 of those forms, mostly the likeliest to be lowest. The perfect crystal, in a cell of 128 sites, was searched likewise. Throughout, the perfect crystal included, the guest replaces one Ir atom. It may prefer another sort of site, which isn't compared here. A guest beside a vacancy wasn't tried, and a large one may lie lower there. Relaxations ran to 0.015 eV/Å, looser than the program's default, on 6 k-points with a Gaussian smearing of 0.25 eV. Each energy is a single point on 32 k-points, at a smearing of 0.15 eV, with a search for lower electronic states, extrapolated to no smearing. In those the program solves a few k-points and interpolates to the rest, which isn't its default, and the search's trials take a coarser mesh. The other cells' meshes are about as dense. The other methods are such single points on r²SCAN's lowest structures, scaled to their own volume of IrAl: PBEsol (330 eV, lengths × 0.9984) and RPBE (330 eV, lengths × 1.0128). Neighbours are an element's atoms up to 1.25 times as far as its nearest. A segregation energy is a form's energy less that of the guest's lowest form in the perfect crystal, so a negative one means that the boundary binds it. The perfect crystal's lowest form was also relaxed in r²SCAN in a cell of 432 sites. That changes its lowest energy by -0.14 eV in r²SCAN, and the segregation energies count from there. PBEsol and RPBE take r²SCAN's change. Whether the guest would dissolve or precipitate isn't tested.", "known_errors": "In our tests on 6 cases in conducting compounds, twice the area moved the lowest segregation energy by 0.03 eV on average (3% of the mean size, and at most 0.05 eV), and the change in the work of separation by 0.02 eV on average (2% of the mean size, and at most 0.03 eV). Harder searches on other potentials found a form over 0.05 eV lower, in the bulk or at the boundary, in 1 of 20 random cases, and on the faces in 1 of 20. The wider cells were of NiAl, RuAl and TiN, the searches were in those, ZrN and TaN, and neither had a silicide or an antisite. Perfect IrAl is barely stable against vacancies, and in r²SCAN slightly unstable. ", "lab_check": "Too few measurements could be compared to pass or fail our segregation energies in conducting compounds. Against the only one, a loosely measured free energy in NiAl, r²SCAN bound the guest too strongly, by 438% of the measured size.", "clean_boundary": {"method": "r²SCAN", "crystal": "CsCl type", "sigma": 3, "disorientation_deg": 60.0, "energy_J_m2": 1.556, "excess_volume_A": 0.63, "work_of_separation_J_m2": 3.53, "roomiest_hole_radius_A": 2.11, "roomiest_hole_radius_in_the_bulk_A": 1.67, "repeat_in_coincidence_cells": 1, "found_by": "A search of 949 trials on interatomic potentials, ranked by the learned PET-MAD, varied the grains' slide, the boundary's number of atoms and its repeat, at the crystal's composition. r²SCAN relaxed the lowest candidates, and this is the lowest of those that ended soundly, or the simplest that ties with it."}, "in_the_perfect_crystal": [{"form": "in place of Ir", "r²SCAN": {"site_without_the_guest": {"neighbours": "8 Al at a mean 2.59 Å and 6 Ir at a mean 2.99 Å", "Voronoi_volume_A3": 13.4}, "guest_to_neighbours_A": {"Al": [2.61, 2.61, 2.61, 2.61, 2.61, 2.61, 2.61, 2.61], "Ir": [3.01, 3.02, 3.02, 3.02, 3.02, 3.02]}, "guest_Voronoi_volume_A3": 13.7, "largest_move_of_the_host_A": 0.02, "guest_Bader_charge_e": -0.96}}], "at_the_boundary": [{"form": "in place of Ir, 1.3 Å from the plane (the roomiest site)", "such_places_per_nm2": 12.88, "r²SCAN": {"site_without_the_guest": {"neighbours": "7 Al at a mean 2.62 Å and 4 Ir at a mean 2.87 Å", "Voronoi_volume_A3": 14.3}, "guest_to_neighbours_A": {"Al": [2.53, 2.62, 2.62, 2.62, 2.85, 2.85, 2.85], "Ir": [2.64, 2.94, 2.94, 2.94]}, "guest_Voronoi_volume_A3": 15.4, "largest_move_of_the_host_A": 0.11, "guest_Bader_charge_e": -1.04, "segregation_energy_eV": -0.94}}, {"form": "in place of Ir, 3.0 Å from the plane (the tightest site)", "such_places_per_nm2": 12.88, "r²SCAN": {"site_without_the_guest": {"neighbours": "8 Al at a mean 2.65 Å and 6 Ir at a mean 2.97 Å", "Voronoi_volume_A3": 13.9}, "guest_to_neighbours_A": {"Al": [2.66, 2.66, 2.66, 2.67, 2.67, 2.67, 2.69, 2.98], "Ir": [2.92, 2.92, 2.92, 3.05, 3.05, 3.05]}, "guest_Voronoi_volume_A3": 14.7, "largest_move_of_the_host_A": 0.15, "guest_Bader_charge_e": -0.65, "segregation_energy_eV": -0.25}}], "lowest_form": {"segregation_energy_eV": {"r²SCAN": -0.94, "PBEsol": -0.87, "RPBE": -0.82}, "agreement": "The methods agree on the sign. In r²SCAN, PBEsol and RPBE the boundary binds the guest. They span 0.12 eV, or 13% of the largest."}, "cohesion": {"method": "The cell is parted at the weakest cut that was found for the clean boundary (others may be as weak) by 13 Å of vacuum, with a dipole correction, and relaxed. The change in the work of separation is the guest's energy on the faces less that in its lowest form at the boundary (Rice and Wang's measure), so a positive one strengthens it and a negative one embrittles it. This is ideal brittle parting, with no plasticity, and it matters only as far as the guest gathers there. r²SCAN relaxed 2 of the potential's forms on the faces.", "lab_check": "Too few measurements could be compared to pass or fail our changes to cohesion in conducting compounds. r²SCAN had the right sign for 0 of 2 guests that mechanical tests find to strengthen NiAl's boundaries, or for 2 of 2 with the guest left where the cut finds it. No other compound was checked.", "doubts": ["Some of these results are doubtful; see the notes after them."], "with_the_guest_in_its_lowest_form_on_or_just_under_either_face": {"form": "in place of Ir, 0.2 Å beyond the outermost plane of a face", "r²SCAN": {"site_without_the_guest": {"neighbours": "4 Al at a mean 2.49 Å and 3 Ir at a mean 2.85 Å"}, "guest_to_neighbours_A": {"Al": [2.55, 2.66, 2.66, 2.66], "Ir": [2.95, 2.95, 2.95]}, "largest_move_of_the_host_A": 0.08, "guest_Bader_charge_e": -0.57, "change_in_work_function_eV": -0.35, "segregation_energy_eV": -3.06}, "change_in_work_of_separation_eV_per_guest": {"r²SCAN": -2.12, "PBEsol": -2.04, "RPBE": -1.97}, "at_this_coverage": {"r²SCAN": {"J_m2": -0.55, "percent_of_the_clean_work": -15.5}}, "agreement": "The methods agree on the sign. In r²SCAN, PBEsol and RPBE it lowers the work of separation of the boundary. They span 0.15 eV, or 7% of the largest."}, "with_the_guest_left_where_that_cut_finds_it": "the same form", "notes_on_the_results": {"doubts": ["Relaxed again without the guest, the host of the lowest form on the faces ends in another form, 0.33 eV below the clean parted cell in r²SCAN. The guest's energies there count from that host. If it takes that form only once the guest has gone, they're too high by as much.", "In r²SCAN, on the faces, the cell without the guest is magnetic, which may be an artefact.", "So its faces are metastable, and the value of a guest that disturbs them is unsure by up to about 0.3 eV."]}}, "structure": {"about": "The lowest form at the boundary, relaxed in r²SCAN, in Å, from the guest outwards. The boundary is normal to z.", "cell": [[8.467, 0.0, 0.0], [4.234, 7.333, 0.0], [0.0, 0.0, 28.918]], "atoms": "Ag 0.00 0.00 0.00; Al 0.00 0.00 -2.53; Al 2.18 1.26 -0.72; Al 0.00 -2.52 -0.72; Al -2.18 1.26 -0.72; Ir 0.00 0.00 2.64; Al -2.14 -1.24 1.40; Al 2.15 -1.24 1.40; Al 0.00 2.48 1.40; Ir -2.10 -1.21 -1.65; Ir 0.00 2.43 -1.65; Ir 2.10 -1.22 -1.65; Al 0.00 -2.43 3.25; Al 2.11 1.22 3.25; Al -2.11 1.22 3.25; Ir 2.11 1.22 -3.37; Ir 0.00 -2.44 -3.37; Ir -2.11 1.22 -3.37; Ir 4.23 0.01 0.01; Ir 2.12 3.66 0.01; Al 2.12 -1.22 -4.19; Al 0.00 2.44 -4.19; Al -2.12 -1.22 -4.19; Al -2.13 -3.66 -2.49; Al -4.23 -0.02 -2.49; Al -4.23 -2.44 -0.64; Ir 2.13 -1.23 4.28; Ir -2.13 -1.23 4.29; Ir 0.00 2.46 4.28; Ir -2.12 -3.67 2.60; Ir 4.23 0.00 2.60; Al 4.24 2.45 1.32; Ir 0.00 0.00 -5.09; Al 0.00 0.00 5.10; Ir 4.23 2.44 -1.71; Al -4.23 -2.44 3.29; Ir -4.23 -2.44 -3.38; Al 2.12 1.22 -5.94; Al 0.00 -2.45 -5.94; Al -2.12 1.22 -5.94; Ir 2.11 1.22 5.97; Ir 0.00 -2.44 5.97; Ir -2.12 1.22 5.97; Al 4.23 2.44 -4.22; Ir 4.23 2.45 4.27; Ir 4.23 0.00 -5.08; Ir 2.12 3.66 -5.08; Al 4.23 0.00 5.10; Al 2.12 3.67 5.10; Ir 2.12 -1.22 -6.79; Ir 0.00 2.44 -6.79; Ir -2.12 -1.22 -6.79; Al 2.12 -1.22 6.80; Al 0.00 2.45 6.80; Al -2.12 -1.22 6.80; Ir 6.34 3.66 0.01; Al 0.00 0.00 -7.68; Ir 0.00 0.00 7.69; Al -4.24 -2.44 -5.94; Ir -4.23 -2.44 5.98; Al -6.34 -3.66 -2.49; Ir -6.35 -3.66 2.60; Ir 4.23 2.44 -6.79; Al 4.23 2.44 6.79; Al 4.23 0.00 -7.67; Al 2.11 3.67 -7.67; Ir 4.23 0.00 7.69; Ir 2.12 3.66 7.69; Ir 2.11 1.22 -8.50; Ir 0.00 -2.45 -8.50; Ir -2.12 1.22 -8.50; Al 2.12 1.22 8.54; Al 0.00 -2.45 8.54; Al -2.12 1.22 8.54; Ir 6.35 3.66 -5.08; Al 6.35 3.67 5.10; Al 2.11 -1.22 -9.38; Al 0.00 2.44 -9.38; Al -2.12 -1.22 -9.38; Ir 2.11 -1.22 9.39; Ir 0.00 2.44 9.39; Ir -2.12 -1.22 9.39; Ir -4.24 -2.45 -8.50; Al -4.24 -2.44 8.54; Ir 0.00 0.00 -10.19; Al 0.00 0.00 10.27; Al 4.23 2.44 -9.38; Ir 4.23 2.44 9.39; Al 6.35 3.67 -7.67; Ir 6.35 3.67 7.69; Ir 4.23 0.00 -10.19; Ir 2.11 3.66 -10.19; Al 4.23 0.00 10.27; Al 2.11 3.67 10.27; Ir 2.11 1.22 11.10; Ir 0.00 -2.45 11.10; Ir -2.12 1.22 11.10; Al 2.11 1.22 -11.20; Al 0.00 -2.45 -11.20; Al -2.12 1.22 -11.20; Ir 2.11 -1.22 -11.87; Ir 0.00 2.44 -11.87; Ir -2.12 -1.22 -11.87; Ir -4.24 -2.45 11.10; Al -4.24 -2.45 -11.20; Al 2.11 -1.22 11.98; Al 0.00 2.44 11.98; Al -2.12 -1.22 11.98; Ir 6.35 3.66 -10.19; Al 6.35 3.67 10.27; Ir 0.00 0.00 12.79; Ir 4.23 2.44 -11.87; Al 4.23 2.44 11.98; Al 0.00 0.00 -13.16; Ir 4.23 0.00 12.79; Ir 2.11 3.66 12.79; Al 2.11 3.66 -13.16; Al 4.23 0.00 -13.16; Al 2.11 1.22 13.80; Al 0.00 -2.45 13.80; Al -2.12 1.22 13.80; Al -4.24 -2.45 13.80; Ir 2.11 -1.22 -14.45; Ir 0.00 2.44 -14.45; Ir -2.12 -1.22 -14.45; Ir 6.35 3.66 12.79; Al 6.35 3.66 -13.16; Ir 4.23 2.44 -14.45"}, "run_times": ["relaxations with the learned potential PET-MAD, which propose the guest's sites, 3 runs (128 atoms): 53 to 99 s each on 16 vCPUs (AMD EPYC, Intel Xeon).", "r²SCAN relaxation, 7 runs (128 atoms): 89 to 435 s each on 8 vCPUs (AMD EPYC).", "r²SCAN single point, with a search for lower electronic states, in the DFT code, 2 runs (128 atoms): 34 to 38 s each on one H200.", "r²SCAN single point, with a search for lower electronic states, in the DFT code, 4 runs (128 atoms): 322 to 1,203 s each on 16 vCPUs (AMD EPYC, Intel Xeon).", "PBEsol stresses of the perfect crystal, for its lattice, in the DFT code (2 atoms): 8 s on 16 vCPUs (AMD EPYC).", "PBEsol single point, with a search for lower electronic states, in the DFT code, 2 runs (128 atoms): 125 to 605 s each on 16 vCPUs (Intel Xeon).", "PBEsol single point, with a search for lower electronic states, in the DFT code, 2 runs (128 atoms): 16 to 23 s each on one H200.", "RPBE stresses of the perfect crystal, for its lattice, in the DFT code (2 atoms): 8 s on 16 vCPUs (AMD EPYC).", "RPBE single point, with a search for lower electronic states, in the DFT code, 2 runs (128 atoms): 83 to 237 s each on 16 vCPUs (Intel Xeon).", "RPBE single point, with a search for lower electronic states, in the DFT code, 2 runs (128 atoms): 22 to 29 s each on one H200.", "PBEsol single point, with a search for lower electronic states, in the DFT code, 3 runs (128 atoms): 19 to 40 s each on one H100.", "RPBE single point, with a search for lower electronic states, in the DFT code, 3 runs (128 atoms): 17 to 29 s each on one H100.", "r²SCAN relaxation, 3 runs (128 to 432 atoms): 13 to 23 s each on one H100.", "r²SCAN relaxation, 2 runs (128 atoms): 301 to 629 s each on 16 vCPUs (Intel Xeon).", "r²SCAN single point, with a search for lower electronic states, in the DFT code, 6 runs (128 to 432 atoms): 43 to 128 s each on one H100."]}